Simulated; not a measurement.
{"formula": "FrCuFeF6", "space_group": "P1", "property": "Bader charges", "method": {"name": "r²SCAN+U (U = 2.5 eV on Fe), with Bader's analysis of the density", "program": "our DFT code", "known_error": "In our tests on over 100 crystals, our DFT code's and VASP's mean charges of an element differed by 0.01 e in the median, and by about 0.3 e at most, in perchlorates, where our DFT code's match a calculation with all the electrons."}, "notes": ["Sites are numbered by element in the order of the structure's list, and are given only where an element's atoms differ by 0.05 e or more.", "A Bader charge is not an oxidation state: in a salt it's usually smaller, and in an alloy it also counts how the atoms share the space.", "Our own script averages the atoms' charges, and gives any maximum of the density on a bond between two like atoms of a non-metal or metalloid to those atoms.", "The values leave out spin–orbit coupling.", "The remaining notes are on the crystal's structure and ground state.", "The crystal's structure is within 0.1 Å of space group C2/m.", "Nearly all the compounds of Fr from which the hull is built are copies of like elements' compounds, so a missing competing phase is likelier than usual.", "r²SCAN+U can choose the wrong magnetic order, or give one to a crystal that really has none."], "caution": "The crystal's structure or ground state is in some doubt; see the notes after the results.", "structure": {"cell": {"a": 7.148, "b": 7.25, "c": 7.523, "alpha": 118.26, "beta": 90.28, "gamma": 119.28}, "sites": [["Fr", "1a", 0, 0, 0], ["Fr", "1a", 0.238, 0.4783, 0.7317], ["Cu", "1a", 0.1205, 0.7409, 0.3661], ["Cu", "1a", 0.6189, 0.7411, 0.3662], ["Fe", "1a", 0.6198, 0.2409, 0.8661], ["Fe", "1a", 0.6203, 0.2418, 0.3664], ["F", "1a", 0.3047, 0.6134, 0.3028], ["F", "1a", 0.3071, 0.0042, 0.3076], ["F", "1a", 0.3074, 0.9933, 0.702], ["F", "1a", 0.5469, 0.481, 0.0239], ["F", "1a", 0.5494, 0.4857, 0.4256], ["F", "1a", 0.5624, 0.1246, 0.0662], ["F", "1a", 0.6773, 0.3577, 0.6665], ["F", "1a", 0.6901, 0.9965, 0.3073], ["F", "1a", 0.6927, 0.0007, 0.7076], ["F", "1a", 0.9305, 0.8598, 0.4238], ["F", "1a", 0.9321, 0.4882, 0.0295], ["F", "1a", 0.9345, 0.478, 0.4271]], "relaxed_in": "r²SCAN+U (U = 2.5 eV on Fe)", "starting_structure": "a guess, made by putting other elements into another crystal's structure, with its cell estimated from like compounds, by learned potentials and a fit to DFT's volumes"}, "values": {"mean_charges_e": {"Fr": 0.96, "Cu": 1.45, "Fe": 2.14, "F": -0.76}, "charges_of_unlike_sites_e": {"F1": -0.72, "F2": -0.75, "F3": -0.78, "F4": -0.78, "F5": -0.75, "F6": -0.77, "F7": -0.77, "F8": -0.75, "F9": -0.78, "F10": -0.72, "F11": -0.78, "F12": -0.75}, "mean_basin_volumes_Å3": {"Fr": 40.8, "Cu": 8.7, "Fe": 7.2, "F": 14.3}}, "ground_state": {"method": "r²SCAN+U", "program": "our DFT code", "energy_above_hull_meV_per_atom": 0, "magnetic_order": "antiferromagnetic"}, "notes_on_the_results": {"notes": ["The remaining notes are on the crystal's structure and ground state.", "The crystal's relaxation began in space group Imma with 18 atoms in the primitive cell, and didn't keep that symmetry.", "The crystal has moments on Cu, which has no U, and in our tests on such compounds the gap in r²SCAN+U was typically a third of HSE06's."]}, "run_times": {"this_property": ["Our DFT code, r²SCAN+U single point with Bader charges (36 atoms, 75 k-points, spin-polarised): 6.1 min on 16 vCPUs (Intel Xeon)."]}}